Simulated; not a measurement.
{"formula": "K2LaNb5O15", "space_group": "P4/mbm", "property": "orbital make-up of the electronic states", "method": {"name": "r²SCAN, with Löwdin's projections of the states", "program": "our DFT code", "known_error": "In our tests on 61 crystals, our DFT code and VASP agreed within 0.05 eV on a centre and 1 point on a share nine times in ten, but another choice of orbitals often changes a share by 10 to 60% of itself, and typically moves a centre by 0.1 eV, or by 0.3 for an early metal's d and 0.7 for a metal's p."}, "notes": ["Our DFT code projects the states on free atoms' orbitals, made orthogonal by Löwdin's method, and our own script averages over energy, so counts and shares are approximate.", "A shell's centre is the mean energy of the middle 80% of its filled states, over all its element's atoms, and its marks are the means around their 10% and 90% points. Its count includes its share of the bonds, so a formally empty shell has one too.", "What a shell has below the lowest energy that is counted, as in the 2s bands of N, O and F, is left out, so its count can be short.", "Energies are from the valence-band top, and states are counted down to −12 eV, or −17 for K 3p. A shell may have gaps between its marks, so its centre is a mean and needn't be a level. Weight in a distant band can pull a mark far out, and the centre too.", "The shares of the highest filled and the lowest empty state are means over any states that are degenerate with them. Those within 0.3 eV can differ, since a flatter band nearby can outweigh that state.", "The rest of the states lies in shells that aren't named, such as most elements' outer s, or in no orbital, as between the atoms. Most metals' empty p shells aren't projected on, so their neighbours' counts and shares take in part of that weight.", "The d shell of La is wide enough to take in part of the neighbours' states, so its weight in the filled states can be too high.", "The f shell of La is empty in the free atom, so its count is mixed in from other states, and its weight in the filled states depends much on the projection.", "The remaining notes are on the crystal's structure and ground state.", "The gap in r²SCAN is typically 20 to 30% too narrow, by our tests."], "structure": {"cell": {"a": 12.624, "c": 3.919}, "sites": [["K", "4g", 0.1709, 0.6709, 0], ["La", "2a", 0, 0, 0], ["Nb", "2c", 0, 0.5, 0.5], ["Nb", "8j", 0.0762, 0.2146, 0.5], ["O", "2d", 0, 0.5, 0], ["O", "4h", 0.2839, 0.7839, 0.5], ["O", "8i", 0.0789, 0.1936, 0], ["O", "8j", 0.0016, 0.6571, 0.5], ["O", "8j", 0.0606, 0.8664, 0.5]], "relaxed_in": "r²SCAN", "starting_structure": "a calculated one from the Materials Project"}, "values": {"filled_shells": {"K 3p": {"electrons_per_atom": 6.0, "centre_eV": -11.56, "lower_mark_eV": -11.6, "upper_mark_eV": -11.5}, "La 5d": {"electrons_per_atom": 1.1, "centre_eV": -2.74, "lower_mark_eV": -4.6, "upper_mark_eV": -0.9}, "La 4f": {"electrons_per_atom": 0.2, "centre_eV": -1.55, "lower_mark_eV": -3.8, "upper_mark_eV": -0.3}, "Nb 4d": {"electrons_per_atom": 2.5, "centre_eV": -3.83, "lower_mark_eV": -5.2, "upper_mark_eV": -2.0}, "O 2p": {"electrons_per_atom": 4.9, "centre_eV": -2.32, "lower_mark_eV": -4.6, "upper_mark_eV": -0.6}}, "shares_within_0.3_eV_of_the_valence_band_top_percent": {"O 2p": 97, "La 4f": 1, "Nb 4d": 1, "La 5d": 1, "the rest": 1}, "shares_within_0.3_eV_of_the_conduction_band_bottom_percent": {"Nb 4d": 90, "O 2p": 8, "La 5d": 1, "the rest": 1}, "shares_of_the_highest_filled_state_percent": {"O 2p": 98, "La 5d": 1, "the rest": 1}, "shares_of_the_lowest_empty_state_percent": {"Nb 4d": 93, "O 2p": 5, "La 5d": 1, "the rest": 1}}, "ground_state": {"method": "r²SCAN", "program": "our DFT code", "energy_above_hull_meV_per_atom": 0, "magnetic_order": "none"}, "notes_on_the_results": {"notes": ["The highest energy at which K 3p holds most of the states is −11.46 eV, and the next band begins 5.90 eV above that."]}, "run_times": {"this_property": ["Our DFT code, r²SCAN single point with density of states (46 atoms, 63 k-points, 350-point k-mesh for the density of states): 80 s on 16 vCPUs (AMD EPYC)."]}}